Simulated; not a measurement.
{"formula": "SrSiO3", "space_group": "C2/c", "property": "relaxed structure and ground state", "method": {"name": "rVV10", "program": "VASP 6.6.1", "in_general": "The crystal is relaxed with density functional theory in VASP, a plane-wave PAW code, using rVV10, a nonlocal van der Waals functional, with spin. DFT starts from a learned potential's guess (PET-MAD or PET-OMat) where that lies near the starting structure, and from the starting structure too where the guess goes far. A few collinear magnetic orders are tried wherever a moment survives, and the relaxation keeps the starting symmetry unless such an order lowers it. All this is at 0 K, for perfectly ordered crystals, without zero-point energy, spin–orbit coupling or a Hubbard U. VASP gives the energies, forces and stresses, and our own optimiser moves the atoms and the cell, with the stress corrected for the finite cutoff."}, "structure": {"cell": {"a": 12.393, "b": 7.18, "c": 10.994, "beta": 111.49}, "sites": [["Sr", "4c", 0.25, 0.25, 0], ["Sr", "8f", 0.0867, 0.241, 0.4991], ["Si", "4e", 0, 0.8336, 0.25], ["Si", "8f", 0.1249, 0.457, 0.2462], ["O", "4e", 0, 0.366, 0.25], ["O", "8f", 0.0474, 0.064, 0.8897], ["O", "8f", 0.1081, 0.3091, 0.7483], ["O", "8f", 0.1274, 0.4074, 0.1043], ["O", "8f", 0.2233, 0.4051, 0.385]], "relaxed_in": "rVV10", "starting_structure": "a measured one from the Crystallography Open Database", "before_relaxation": {"space_group": "C2/c", "cell": {"a": 12.333, "b": 7.146, "c": 10.885, "beta": 111.57}, "sites": [["Sr", "4c", 0.25, 0.25, 0], ["Sr", "8f", 0.0873, 0.2396, 0.4992], ["Si", "4e", 0, 0.8319, 0.25], ["Si", "8f", 0.1241, 0.4574, 0.246], ["O", "4e", 0, 0.369, 0.25], ["O", "8f", 0.0468, 0.0658, 0.8888], ["O", "8f", 0.1072, 0.3097, 0.7495], ["O", "8f", 0.1272, 0.4067, 0.1045], ["O", "8f", 0.222, 0.4059, 0.3832]]}}, "values": {"volume_Å3_per_atom": 15.17, "density_g_per_cm3": 3.58, "formation_energy_eV_per_atom": -3.155, "band_gap_eV": 4.29, "least_direct_gap_eV": 4.35, "magnetic_order": "none"}, "measured": ["Measured at 293 K: a = 12.333 Å, b = 7.146 Å, c = 10.885 Å and β = 111.57° (Nishi, Acta Crystallographica C, 1997; COD 2006166). The relaxed volume is 2.0% larger. In the measured cell, the relaxed fractional coordinates put every atom within 0.03 Å of its measured place."], "notes_on_the_results": {"notes": ["Relaxed SrSiO₃: space group C2/c, 30 atoms in the primitive cell, 15.17 Å³ per atom, 3.58 g/cm³", "Neighbours: Sr1 and Sr2 have 8 O at 2.46 to 2.75 Å. Si1 and Si2 have 4 O at 1.61 to 1.69 Å [SiO₄ tetrahedron, angles 105 to 126°]. O1 and O3 have 2 Si at 1.69 Å (135° apart) and 2 Sr at 2.70 to 2.71 Å. O2, O4 and O5 have 1 Si at 1.61 Å and 3 Sr at 2.46 to 2.75 Å. The shortest Si–Si distance is 3.12 Å and Sr–Si 3.35 Å.", "Formation energy: −3.155 eV per atom, from fcc Sr (space group Fm-3m), Si (space group Fd-3m) and O₂ molecules.", "Magnetism: no moments survive from a start with parallel spins.", "Band gap (rVV10): 4.29 eV, indirect, from a point near k = (0.08, 0, 0.3) to Γ. At their nearest, the two edges' k-points lie 0.20 Å⁻¹ apart. The least direct gap is 4.35 eV, at Γ. Here k is in the reciprocal axes of the conventional cell."]}, "run_times": {"this_calculation": ["VASP, rVV10 single point, 2 runs (30 atoms): 2.4 min (15 k-points, spin-polarised, light settings) and 2.8 min (48 k-points) on 32 vCPUs (Intel Xeon).", "The learned potential PET-OMat, finite-difference Hessian to precondition DFT's relaxation (30 atoms): 14 s on 4 vCPUs (AMD EPYC).", "VASP, rVV10 relaxation (30 atoms, 15 k-points, 4 steps): 5.9 min on 32 vCPUs (AMD EPYC).", "VASP, rVV10 single point with band energies (30 atoms, 24 k-points, bands at 79 k-points): 7.7 min on 32 vCPUs (AMD EPYC).", "Together these used 10 vCPU-hours."]}}